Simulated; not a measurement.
{"formula": "TlC3H2Se", "space_group": "P-1", "property": "large polarons", "method": {"name": "r²SCAN, by Fröhlich's model and Feynman's solution of it, from the band masses, the Born charges and the vibrations at Γ", "program": "dft", "known_error": "In our tests on six simple semiconductors and halides, the electrons' coupling lay within 20% of the value that follows from measurements in five (listed by Devreese, arXiv:cond-mat/0004497) and was half of it in CuCl (whose measured phonon we took from memory), and holes, edges of d or f bands and compounds of Pb, Bi or Po weren't tested."}, "notes": ["Spin–orbit coupling is left out. Where an edge is made of the levels of Tl or Se, other than s levels, it can change that carrier's mass severalfold, and the other values change with the mass.", "Masses are in electron masses, at the polar phonons' energy from each band edge, and α is the Fröhlich coupling. The model leaves out short-range forces, which can trap a carrier whatever its α.", "Here k is in the reciprocal vectors of the cell that is given.", "The remaining notes are on the crystal's structure and ground state.", "The gap in r²SCAN is typically 20 to 30% too narrow, by our tests.", "With spin–orbit coupling a gap in r²SCAN is usually too narrow, so it needn't be nearer the real one than the gap without."], "caution": "Some of these results are doubtful; see the notes after them.", "structure": {"cell": {"a": 6.749, "b": 7.004, "c": 9.885, "alpha": 71.04, "beta": 86.13, "gamma": 88.98}, "sites": [["Tl", "2i", 0.0511, 0.1006, 0.1414], ["Tl", "2i", 0.4837, 0.4019, 0.852], ["C", "2i", 0.0201, 0.519, 0.3531], ["C", "2i", 0.1164, 0.3635, 0.5962], ["C", "2i", 0.1361, 0.3817, 0.4516], ["C", "2i", 0.3615, 0.8668, 0.5905], ["C", "2i", 0.3793, 0.8878, 0.4453], ["C", "2i", 0.4819, 0.9782, 0.6476], ["H", "2i", 0.2088, 0.2561, 0.67], ["H", "2i", 0.2518, 0.7623, 0.6594], ["H", "2i", 0.2423, 0.287, 0.4163], ["H", "2i", 0.2845, 0.7975, 0.4054], ["Se", "2i", 0.0479, 0.5431, 0.1538], ["Se", "2i", 0.4515, 0.9539, 0.8468]], "relaxed_in": "r²SCAN", "starting_structure": "a measured one from the Crystallography Open Database"}, "values": {"electron_frohlich_coupling": null, "electron_polaron_binding_meV": null, "electron_polaron_mass_m_e": null, "hole_frohlich_coupling": null, "hole_polaron_binding_meV": null, "hole_polaron_mass_m_e": null, "mean_longitudinal_polar_phonon_meV": null}, "ground_state": {"method": "r²SCAN", "program": "dft", "energy_above_hull_meV_per_atom": 188, "magnetic_order": "none"}, "notes_on_the_results": {"notes": ["A polar vibration is so soft that the coupling depends on small errors in the forces. The lowest polar one lies at 21 cm⁻¹, and its kinetic energy is 89% Tl. Adding (2.5 meV)² to the square of each vibration's energy changes the coupling by more than our limit of 8%.", "ε∞ is 6.07 and ε₀ is 15.5, and 1/ε∞ − 1/ε₀, as a mean over directions, is 0.0976. The longitudinal polar modes that screen most lie between 7 and 14 meV. Of all this, only ε∞ counts as a value.", "Electrons, at a point near k = (0.02, 0.48, 0.35): the conductivity mass is 0.59, and α uses ⟨√m⟩² = 0.73. Summed over the polar modes, α is 3.05, and with a mean phonon of 11 meV the length √(ħ/2mω) is 22.0 Å. The polaron is bound by 34.4 meV, and its mass is 1.4. With the band's anisotropy, the coupling is taken to add to the polaron's mass as α = 3.83 would in a round band. By direction and band, the masses run from about 0.28 to 2.1 or more, so one mass stands for them only roughly. None of these numbers for the electrons counts as a value, since they rest on that soft vibration, and since in r²SCAN another valley at the zone-boundary point k = (0.5, −0.5, 0), or a flat stretch of the band, lies within 0.05 eV of their edge, and the model leaves that out.", "Holes, at the zone-boundary point k = (0.5, −0.5, 0): the conductivity mass is 0.99, and α uses ⟨√m⟩² = 1.5. Summed over the polar modes, α is 4.08, and with a mean phonon of 11 meV the length √(ħ/2mω) is 15.4 Å. The polaron is bound by 47.3 meV, and its mass is 11. With the band's anisotropy, the coupling is taken to add to the polaron's mass as α = 6.66 would in a round band. By direction and band, the masses run from about 0.38 to 7.9 or more, so one mass stands for them only roughly. The polaron's mass is unsure, since at so strong a coupling it rises steeply with any error in α, and the carrier may trap itself. None of these numbers for the holes counts as a value, since they rest on that soft vibration."]}, "run_times": {"this_property": ["r²SCAN DFPT Γ-point phonons, permittivity and Born charges with their ground state (28 atoms, 36 k-points, further k-points of its own for the field's response): 3.1 min on 16 vCPUs (Intel Xeon).", "r²SCAN DFPT Γ-point phonons with their ground state (28 atoms, 144 k-points): 14 min on 16 vCPUs (Intel Xeon).", "r²SCAN single point with band energies, 4 runs (28 atoms, 24 k-points): from 6 s (bands at 7 k-points) to 61 s (bands at 392 k-points) on 16 vCPUs (Intel Xeon), summing to 1.8 min.", "Together these used 5.0 vCPU-hours."]}}